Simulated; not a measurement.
{"formula": "LaWBO6", "space_group": "P2_1", "property": "electric field gradients and quadrupole couplings", "method": {"name": "r²SCAN", "program": "dft", "known_error": "In our tests on 74 crystals, 83 quadrupole couplings of various elements lay typically 10% from the measured ones, and within 25% four times in five, though small ones can be far off."}, "notes": ["The gradients are for atoms at rest. Vzz is the tensor's principal value of largest size. A coupling is the size of eQVzz/h, for the isotope's tabulated quadrupole moment Q (Stone, IAEA, INDC(NDS)-0833, 2021). A site's number counts its element's sites in the structure's order.", "Spin–orbit coupling is left out, which can move the gradients at and beside W. In our tests it moved some heavy elements' by next to nothing, and Bi's in Bi₂Se₃ by over half.", "We haven't compared a gradient at W with measurement, so the known error doesn't cover it.", "The remaining notes are on the crystal's structure and ground state.", "In a wide-gap oxide of Ti, V, Nb, Ta, Mo or W, the gap in r²SCAN is typically 0 to 15% below the measured edge of absorption, by our tests."], "caution": "Some of these results are doubtful; see the notes after them.", "structure": {"cell": {"a": 6.033, "b": 4.103, "c": 9.465, "beta": 99.82}, "sites": [["La", "2a", 0.1425, 0, 0.1981], ["W", "2a", 0.2878, 0.9366, 0.6449], ["B", "2a", 0.3838, 0.4169, 0.0015], ["O", "2a", 0.0596, 0.0123, 0.7455], ["O", "2a", 0.1756, 0.5175, 0.0043], ["O", "2a", 0.2322, 0.0145, 0.4586], ["O", "2a", 0.2812, 0.5054, 0.6591], ["O", "2a", 0.4273, 0.5183, 0.2691], ["O", "2a", 0.436, 0.0917, 0.0331]], "relaxed_in": "r²SCAN", "starting_structure": "a calculated one from the Materials Project"}, "values": {"sites": {"La": {"Vzz_1e21_V_per_m2": 9.08, "asymmetry": 0.51, "isotope": "139La", "quadrupole_coupling_size_MHz": 45.3, "highest_NQR_line_MHz": 9.43}, "W": {"Vzz_1e21_V_per_m2": 22.6, "asymmetry": 0.17}, "B": {"Vzz_1e21_V_per_m2": 2.71, "asymmetry": 0.51, "Vzz_axis": "at 89° to its shortest bond (to O)", "isotope": "11B", "quadrupole_coupling_size_MHz": 2.66, "highest_NQR_line_MHz": 1.39}, "O1": {"Vzz_1e21_V_per_m2": 3.22, "asymmetry": 0.13, "isotope": "17O", "quadrupole_coupling_size_MHz": 1.99, "highest_NQR_line_MHz": 0.596}, "O2": {"Vzz_1e21_V_per_m2": -6.12, "asymmetry": 0.44, "isotope": "17O", "quadrupole_coupling_size_MHz": 3.79, "highest_NQR_line_MHz": 1.1}, "O3": {"Vzz_1e21_V_per_m2": 2.11, "asymmetry": 0.19, "isotope": "17O", "quadrupole_coupling_size_MHz": 1.3, "highest_NQR_line_MHz": 0.388}, "O4": {"Vzz_1e21_V_per_m2": 2.29, "asymmetry": 0.92, "isotope": "17O", "quadrupole_coupling_size_MHz": 1.42, "highest_NQR_line_MHz": 0.38}, "O5": {"Vzz_1e21_V_per_m2": 2.52, "asymmetry": 0.41, "isotope": "17O", "quadrupole_coupling_size_MHz": 1.56, "highest_NQR_line_MHz": 0.454}, "O6": {"Vzz_1e21_V_per_m2": 8.46, "asymmetry": 0.86, "isotope": "17O", "quadrupole_coupling_size_MHz": 5.24, "highest_NQR_line_MHz": 1.42}}}, "ground_state": {"method": "r²SCAN", "program": "dft", "energy_above_hull_meV_per_atom": 3, "magnetic_order": "none"}, "notes_on_the_results": {"notes": ["By Löwdin's projections, B's p orbital along the axis of Vzz holds 0.50 electrons, and the two across it 0.63 each on average. These counts move charge from anions to cations, so they compare only between sites with like neighbours, and to about 0.03 electron. In our tests an imbalance of under 0.2 electron followed the gradient poorly.", "Where the asymmetry is near 1, Vzz's sign and axis say little."]}, "run_times": {"this_property": ["r²SCAN single point with electric field gradients (18 atoms, 168 k-points): 11 s on 16 vCPUs (AMD EPYC).", "r²SCAN single point (18 atoms, 168 k-points): 16 s on 16 vCPUs (AMD EPYC).", "Together these used 7.2 vCPU-minutes."]}}